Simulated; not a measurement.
{"property": "binding of a point defect to a dislocation", "host": "SiC", "host_structure": "zinc-blende", "dislocation": "perfect screw dislocation", "burgers_vector": "1/2⟨110⟩, 3.08 Å long", "line": "⟨110⟩", "form": "glide set, reconstructed with a double period, which in r²SCAN lies 0.05 eV/Å above the lowest form found", "defect": "N in place of C", "series": ["Substitutes for C, and its vacancy, at the perfect screw dislocation (glide set) in 3C-SiC, by defect", "N in place of C at the dislocations of 3C-SiC, by dislocation"], "definition": "The defect's energy in the perfect crystal less that at its best place found at the core, each over the same cell without it, so that a positive value means attraction. The defect is defined by the atoms added and removed, and may take any shape. The main value has the Fermi level at the middle of each method's own gap, and on each side the charge that HSE06 makes stable there, among those found. The cores' own bands keep their filling.", "cell": "A periodic cell of 576 atoms, 12.3 Å long along the line, has two straight dislocations of opposite sign. Each lies 15 Å from the nearest other, and the cell was strained to cancel its mean stress, except along the line. They were begun undissociated, and the cell is too small for widely split partials. One dislocation takes the defect.", "method": "Plane-wave PAW DFT in our DFT code, at 0 K, with no vibrations or spin–orbit coupling. Every run has a cutoff of 330 eV (the middle of its fade, and below the program's default for many elements) and Gaussian smearing of 0.01 eV. r²SCAN relaxed the structures, at its own lattice. The values in HSE06 and a dielectric-dependent r²SCAN hybrid (15.3% exact exchange, which is 1/ε∞ in r²SCAN) are single points on those. Each supercell's energy follows our DFT code's search for lower electronic states, magnetic ones included. The reference is a perfect supercell of 576 atoms with the same length along the line. Forces are under 0.02 eV/Å, at the k-point (¼, ¼, ¼). Charged cells have Kumagai and Oba's correction, with r²SCAN's static permittivity (a mean of 9.8), and the two cells are aligned by the potential at the atoms farthest from the cores. A charge counts only where our own test finds its carriers bound to the defect, and not spread through the cell or along a core. A carrier that only a hybrid's own relaxation would trap is missed.", "search": "At the core the learned potential PET-MAD made 61 relaxations, from unlike sites and from random leaps. At each charge of the main search another learned potential relaxed 39 starts. DFT relaxed 13 structures: the lowest of those and some sites picked for their strain or bonding, and at other charges its own lowest and some with a bond opened. The perfect crystal was searched likewise, with 3 in DFT. At the charge +1 HSE06 prefers a state at the core whose place or spin is like the crystal's, and which lies 0.17 eV above r²SCAN's best in r²SCAN, so every method takes that one.", "known_errors": "This kind of calculation missed its small check against measurements. In Si, r²SCAN binds neutral O 44% and neutral B 90% more strongly than measured, and neutral Au 53% more weakly, though measurements average over sites. A weaker check of sites, mostly against images of nitride alloys, passed with 9 of 10: in eight cases in GaN, AlN and diamond (four from one experiment) r²SCAN puts the solute on the observed side of the core, as its size alone would, and in GaN it picks the dislocation that gathers more Al, but not the one that gathers more Mg. Binding energies in other hosts, and the charge levels, are unchecked. In 15 repeats, a cell with 1.8 times the atoms changed r²SCAN's binding by 0.025 eV (3%) on average, and by up to 0.08 eV (20%) for a charged dopant in GaAs. In 5, a longer line changed it by 0.016 eV (1%) on average. In 29 random cases, two searches from different seeds, one twice as wide and neither with exchanges of atoms, gave main values within 0.05 eV in 25. For a vacancy and an interstitial in SiC they differed by 0.6 and 0.7 eV (19 and 66%). In 6 cases the energy at some charge differed by over 0.1 eV, so the other charges and the levels are less sure. On 67 bindings in 14 semiconductors, r²SCAN in VASP differed by 0.024 eV (2%) on average, and at most by 0.18 eV (43%), for Cu in InP. That leaves out five in which VASP ended in another spin state, and those in which it gave no value. In 58 tests of r²SCAN, PBEsol and RPBE on small cells, these settings gave forces within 0.5% of those at 600 eV with the default cores.", "doubts": ["Some of these results are doubtful; see the notes after them."], "charge": {"at_the_core": 1, "in_the_perfect_crystal": 1}, "binding_energy_eV": {"r²SCAN": 0.36, "HSE06": 0.35, "dielectric-dependent r²SCAN hybrid": 0.36}, "agreement": "All find attraction. They span 0.01 eV, or 3% of their mean size.", "by_charge": {"+1": {"r²SCAN at the core": "4 Si at 1.82–1.97 Å, 0.0 μB", "r²SCAN in the perfect crystal": "4 Si at 1.91 Å, 0.0 μB", "binding_eV": {"r²SCAN": 0.36, "HSE06": 0.35}}, "0": {"r²SCAN at the core": "3 Si at 1.72–1.77 Å, 1.0 μB", "r²SCAN in the perfect crystal": "leaves electrons in a band"}, "−1": {"r²SCAN at the core": "3 Si at 1.71–1.75 Å, 0.0 μB", "r²SCAN in the perfect crystal": "leaves electrons in a band"}, "−3": {"r²SCAN at the core": "leaves electrons in a band", "r²SCAN in the perfect crystal": "not calculated"}}, "charge_levels": {"about": "Transitions between the charges that count, in eV above the perfect crystal's valence edge, so with no shallow, hydrogen-like ones. HSE06 has only the charges that r²SCAN makes stable in or near its gap, at the core or in the crystal. The core's are given only within the window in which the clean core stays neutral, as judged by the clean array's bands and by opening a bond to trap two carriers.", "r²SCAN": {"crystal's_gap": 1.72, "in_the_perfect_crystal": "none found", "window": [0.28, 1.72], "at_the_core": {"+1/0": 0.81}, "binding_eV_with_the_Fermi_level_at_the_window's_ends": [0.36, 1.28]}, "HSE06": {"crystal's_gap": 2.23, "in_the_perfect_crystal": "none found", "window": [0.49, 2.23], "at_the_core": {"+1/0": 1.45, "0/−1": 2.08}, "binding_eV_with_the_Fermi_level_at_the_window's_ends": [0.35, 1.29]}}, "by_place": {"about": "r²SCAN's binding at each unlike place that it relaxed, with the charge +1 there and in the perfect crystal.", "columns": ["x from the core's middle (Å)", "y", "the clean site's volume (% over the crystal's)", "nearest atoms", "binding (eV)"], "rows": [[3.1, -0.2, -4.9, "4 Si at 1.82–1.97 Å", 0.36], [0.5, -0.4, -5.6, "3 Si at 1.72–1.77 Å", 0.53], [0.5, -0.4, -5.7, "3 Si at 1.72–1.77 Å", 0.52], [-2.5, -0.1, -0.5, "4 Si at 1.85–1.97 Å", 0.15], [-1.3, -2.8, 4.6, "3 Si at 1.76–1.87 Å", 0.1], [-7.7, -7.7, 0.3, "4 Si at 1.91–1.92 Å", 0.02, "between the dislocations"], [0.5, -0.4, -5.6, "3 Si at 1.71–1.81 Å", -0.28]]}, "structures_in_r²SCAN": {"about": "Of the main states. Atoms are given in Å from the guest, with z along the line, and at the core y normal to {111}. The crystal's nearest neighbours are 1.89 Å apart. A Löwdin charge depends on its basis, and suits only a comparison of the two places.", "clean_core": {"period_ang": 6.16, "in_6.16_ang_of_line": {"rings_of_3_4_5_or_7_atoms": {"5": 4, "7": 8}, "atoms_without_their_four_usual_neighbours": {"C bonded to 1 C and 3 Si": 2, "Si bonded to 3 C and 1 Si": 2}}, "shortest_and_longest_bonds_ang": {"Si–C": [1.82, 2.04], "C–C": [1.68, 1.68], "Si–Si": [2.52, 2.52]}, "least_and_greatest_bond_angle_deg": [89, 128]}, "at_the_core": {"ang_from_the_core's_middle": 3.1, "clean_site's_Voronoi_volume_percent_over_the_crystal's": -4.9, "clean_site's_neighbours": {"Si": 4}, "electron's_potential_energy_at_the_clean_site_over_the_far_atoms'_eV": 0.24, "nearest_atoms": "4 Si at 1.82–1.97 Å", "ang_off_its_site": 0.02, "host_atoms_that_moved_over_0.3_bonds": 0, "Lowdin_charge_e": -0.86, "moment_added_to_the_cell_muB": 0.0, "charge_correction_eV": 0.1, "atoms": ["N 0.00 0.00 0.00", "Si 1.69 0.67 0.10", "Si -0.98 0.66 -1.41", "Si -0.05 -1.93 -0.24", "Si -1.05 0.65 1.54", "C -2.62 -0.08 0.63", "C -2.63 -0.08 -1.05", "C -1.10 2.51 -1.00", "C 0.82 -2.48 1.31", "C 2.52 0.04 -1.48", "C 1.56 2.53 0.36", "C 2.52 0.03 1.61", "C -0.19 0.01 -3.05", "C -0.19 0.01 3.07", "C 0.83 -2.49 -1.78", "C -1.79 -2.59 -0.45"]}, "in_the_perfect_crystal": {"nearest_atoms": "4 Si at 1.91 Å", "ang_off_its_site": 0.0, "host_atoms_that_moved_over_0.3_bonds": 0, "Lowdin_charge_e": -0.86, "moment_added_to_the_cell_muB": 0.0, "charge_correction_eV": 0.1, "atoms": ["N 0.00 0.00 0.00", "Si 0.00 -1.91 0.00", "Si 1.80 0.64 0.00", "Si -0.90 0.64 1.56", "Si -0.90 0.64 -1.56", "C -0.88 2.50 -1.53", "C 0.88 -2.50 -1.53", "C 0.88 -2.50 1.53", "C -0.88 2.50 1.53", "C 2.65 0.00 1.53", "C -2.65 0.00 1.53", "C 2.65 0.00 -1.53", "C -2.65 0.00 -1.53", "C 1.76 2.50 0.00", "C -1.77 -2.50 0.00", "C 0.00 0.00 3.06", "C 0.00 0.00 -3.06"]}}, "notes_on_the_results": {"doubts": ["The main values are for the charge and the state that HSE06 prefers at the core. At that charge r²SCAN's own best binds by 0.17 eV more, and it may prefer another charge, so the methods agree more than they otherwise would."]}, "run_times": ["r²SCAN relaxation of the host alone in the dipole's cell, with a search for lower electronic states, in our DFT code (576 atoms): 334 s on 16 vCPUs (AMD EPYC).", "a search of a defect's sites and shapes, with the learned potential PET-MAD, 2 runs (576 atoms): 288 to 386 s each on 16 vCPUs (AMD EPYC).", "r²SCAN relaxation of the defect in the dipole's cell, with a search for lower electronic states, in our DFT code, 13 runs (576 atoms): 18 to 46 s each on one H100.", "relaxations with a learned potential, and not DFT, 7 runs (576 atoms): 4 to 12 s each on one shared H100.", "r²SCAN relaxation of the host after the guest has left, in the dipole's cell, with a search for lower electronic states, in our DFT code, 3 runs (576 atoms): 21 s each on one H100.", "HSE06 single point of the defect in the dipole's cell, with a search for lower electronic states, in our DFT code, 4 runs (576 atoms): 29 to 33 s each on one H100.", "HSE06 single point of the host alone in the dipole's cell, with a search for lower electronic states, in our DFT code (576 atoms): 31 s on one H100.", "r²SCAN relaxation of carriers that the clean core traps, in the dipole's cell, with a search for lower electronic states, in our DFT code, 4 runs (576 atoms): 308 to 1,838 s each on 16 vCPUs (AMD EPYC).", "HSE06 single point of carriers that the clean core traps, in the dipole's cell, with a search for lower electronic states, in our DFT code (576 atoms): 28 s on one H200.", "HSE06 single point of carriers that the clean core traps, in the dipole's cell, with a search for lower electronic states, in our DFT code (576 atoms): 31 s on one H100.", "dielectric-dependent r²SCAN hybrid single point of the defect in the dipole's cell, with a search for lower electronic states, in our DFT code, 2 runs (576 atoms): 39 to 44 s each on one H100.", "dielectric-dependent r²SCAN hybrid single point of the host alone in the dipole's cell, with a search for lower electronic states, in our DFT code (576 atoms): 40 s on one H200.", "r²SCAN relaxation of the host alone in the perfect supercell, with a search for lower electronic states, in our DFT code (576 atoms): 245 s on 16 vCPUs (AMD EPYC).", "r²SCAN relaxation of the defect in the perfect supercell, with a search for lower electronic states, in our DFT code, 3 runs (576 atoms): 257 to 796 s each on 16 vCPUs (AMD EPYC).", "HSE06 single point of the defect in the perfect supercell, with a search for lower electronic states, in our DFT code (576 atoms): 30 s on one H200.", "HSE06 single point of the host alone in the perfect supercell, with a search for lower electronic states, in our DFT code (576 atoms): 29 s on one H200.", "dielectric-dependent r²SCAN hybrid single point of the defect in the perfect supercell, with a search for lower electronic states, in our DFT code (576 atoms): 43 s on one H200.", "dielectric-dependent r²SCAN hybrid single point of the host alone in the perfect supercell, with a search for lower electronic states, in our DFT code (576 atoms): 36 s on one H200."]}